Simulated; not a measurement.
{"formula": "Mg2V3O8", "space_group": "P6_3mc", "property": "relaxed structure and formation energy", "method": {"name": "r²SCAN+U (U = 1 eV on V)", "program": "dft", "known_error": "On oxides and halides with a U in our tests, it missed measured formation enthalpies by 0.03 eV per atom and volumes by 1% on average. Its competing phases and elements may have used one too. Put on one zero, their energies agreed within 0.13 meV per atom in nine of ten, but about one magnetic run in fifty ended in another state."}, "notes": ["A learned potential took the relaxation's first steps, and DFT finished it. No distortion of lower symmetry was looked for, except any that an order of spins or orbitals brings, so the crystal may be unstable against one.", "The hull is built from a list of measured and predicted phases of these elements, in the same method. Most of those were relaxed by a learned potential and then loosely by DFT, which in a few left the potential's cell as it was.", "The energies of the metals with a U, and of O₂, F₂ and Cl₂, each have a shift that is fitted to measured formation enthalpies.", "A label such as Mg1 counts that element's sites, in the structure's order.", "The formation energy is relative to hcp Mg, V's fitted energy and O₂'s fitted energy.", "The relaxed crystal is itself among the listed phases, one from the Materials Project.", "In our tests on six oxides and oxyhalides of Ti or V with one d electron, the gap in r²SCAN with a U was 0.1 to 0.7 eV too narrow in three, but about 0.8 too wide in the three whose measured gaps are only 0.1 to 0.2 eV.", "r²SCAN+U can choose the wrong magnetic order, or give one to a crystal that really has none.", "A U can give moments to a compound with one d electron that really has none, as it does the metal SrVO₃, and VO₂, whose ions really pair."], "caution": "Some of these results are doubtful; see the notes after them.", "structure": {"cell": {"a": 5.808, "c": 9.378}, "sites": [["Mg", "2b", "1/3", "2/3", 0], ["Mg", "2b", "1/3", "2/3", 0.4034], ["V", "6c", 0.1617, 0.8383, 0.6792], ["O", "2a", 0, 0, 0.067], ["O", "2b", "1/3", "2/3", 0.7903], ["O", "6c", 0.1641, 0.8359, 0.2765], ["O", "6c", 0.4823, 0.5177, 0.5597]], "relaxed_in": "r²SCAN+U (U = 1 eV on V)", "before_relaxation": {"source": "a calculated one from the Materials Project", "space_group": "P6_3mc", "cell": {"a": 5.907, "c": 9.522}, "sites": [["Mg", "2b", "1/3", "2/3", 0], ["Mg", "2b", "1/3", "2/3", 0.4009], ["V", "6c", 0.1626, 0.8374, 0.6777], ["O", "2a", 0, 0, 0.0673], ["O", "2b", "1/3", "2/3", 0.7899], ["O", "6c", 0.1648, 0.8352, 0.2738], ["O", "6c", 0.482, 0.518, 0.5578]]}}, "values": {"formation_energy_eV_per_atom": -2.638, "energy_above_hull_meV_per_atom": 53, "band_gap_eV": 0.92, "gap_is_direct": false, "least_direct_gap_eV": 0.93, "density_g_per_cm3": 3.99, "volume_Å3_per_atom": 10.54, "magnetic_order": "ferromagnetic", "kind_of_order_is_decided_in_this_method": false, "net_moment_μB_per_formula_unit": 3.0, "dimensions_of_bonding": 3, "is_polar": true, "nearest_neighbours_Å": {"V–O": 1.88, "Mg–O": 1.94}, "neighbours": {"Mg1": "4 O (3 at 1.94 and 1 at 1.97 Å) [MgO₄ tetrahedron]", "Mg2": "6 O (3 at 2.08 and 3 at 2.10 Å) [MgO₆ octahedron, angles 77 to 96°]", "V": "6 O at 1.88 to 2.02 Å [VO₆ octahedron, angles 82 to 99°]", "O1": "3 V at 1.94 Å", "O2": "1 Mg at 1.97 Å and 3 V at 2.02 Å", "O3": "2 V at 1.88 Å (97° apart) and 1 Mg at 2.08 Å", "O4": "2 Mg at 1.94 and 2.10 Å and 2 V at 1.97 Å"}, "shortest_distances_of_other_pairs_Å": {"V–V": 2.82, "Mg–V": 3.11, "Mg–Mg": 3.47}, "lowest_mixture_of_other_formulas": [{"formula": "Mg3V2O8", "space_group": "Cmce", "share_of_atoms": 0.5, "formation_energy_eV_per_atom": -2.774, "structure_is_from": "the Materials Project"}, {"formula": "V3O5", "space_group": "P-1", "share_of_atoms": 0.308, "formation_energy_eV_per_atom": -2.519, "structure_is_from": "the Materials Project"}, {"formula": "MgVO3", "space_group": "Cmcm", "share_of_atoms": 0.192, "formation_energy_eV_per_atom": -2.749, "structure_is_from": "the Materials Project"}], "energy_above_that_mixture_meV_per_atom": 53}, "notes_on_the_results": {"notes": ["Through its 4 O, Mg1 shares corners with 3 Mg (Mg–O–Mg 119°) and 9 V. Through its 6 O, Mg2 shares edges with 3 V, and corners with 3 Mg (Mg–O–Mg 119°) and 6 V. Through its 6 O, V shares edges with 1 Mg and 4 V, and corners with 5 Mg.", "Another structure of this formula, one from the Materials Project in space group P31c, lies 10 meV per atom below the crystal. That structure has a formation energy of −2.647 eV per atom and 10.6 Å³ per atom, and is listed with 26 atoms in its primitive cell. On its own mesh of k-points, that structure's gap is 1.2 eV in r²SCAN+U (a full calculation may find another magnetic order, and a gap that differs by about 1 eV).", "The magnetic order is undecided, since the lowest states are too close to rank with confidence.", "Occupations of the d shells' natural orbitals, out of 1 for each spin, with U = 1 eV on V: V, majority 0.96, 0.37, 0.33, 0.23, 0.21 and minority 0.31, 0.30, 0.19, 0.15, 0.11.", "The electrons with a U may settle in several states, and this is the lowest that a search found in this cell.", "The band gap is indirect, from M to K. Both edges of the gap belong to the majority spin. The least direct gap within one spin lies at K."]}, "run_times": {"relaxation_and_ground_state": ["The learned potential PET-OMat, first guess at the structure, which DFT may not use (26 atoms): 8 s on 4 vCPUs (Intel Xeon).", "r²SCAN+U single point, 14 runs (26 atoms): from 8 s (75 k-points, light settings) to 83 s (196 k-points, spin-polarised) on 4 vCPUs, summing to 7.6 min.", "r²SCAN+U single point, 7 runs (spin-polarised): from 14 s (26 atoms, 75 k-points, light settings) to 64 s (52 atoms, 54 k-points, light settings) on 16 vCPUs (AMD EPYC), summing to 3.3 min.", "r²SCAN+U single point, 3 runs (52 atoms, spin-polarised): from 4 s (54 k-points, light settings) to 4 s (98 k-points) on one H100 GPU, summing to 12 s.", "r²SCAN+U search for the lowest filling of the orbitals, 2 runs (26 atoms, 18 k-points, spin-polarised, light settings): 25 to 69 s each on 4 vCPUs.", "r²SCAN+U relaxation (26 atoms, 75 k-points, spin-polarised, 7 steps): 21 s on 16 vCPUs (AMD EPYC).", "r²SCAN+U single point with band energies (26 atoms, 196 k-points, bands at 63 k-points, spin-polarised): 45 s on 16 vCPUs (Intel Xeon).", "r²SCAN+U single point with band energies (26 atoms, 196 k-points, bands at 18 k-points, spin-polarised): 61 s on 4 vCPUs (Intel Xeon 6975P-C).", "Together these used 1.9 vCPU-hours and 12 s of an H100."]}}